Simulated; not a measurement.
{"formula": "Sr3Cu2In3", "space_group": "C2/m", "property": "optical response and colour of a metal", "method": {"name": "r²SCAN", "program": "dft", "known_error": "In our tests on 21 metals, its reflectance near 633 nm missed the measured one by 4 percentage points in the median, but by 19 to 28 in copper, TiN and AuAl₂, and in an earlier test by 38 in VN."}, "notes": ["The spectrum is that of independent particles, without local fields or spin–orbit coupling. The free electrons' damping isn't calculated, but taken as 0.1 eV. The transitions between bands are smeared by 0.1 eV, and their lifetimes, which would smooth peaks and dips, are left out.", "A reflectance is a flat surface's at normal incidence, and the colour is that of its mirror reflection in daylight. They and ε are means over polarisations. The film is free-standing and has that mean ε, and the sunlight is AM1.5G. The sphere is far smaller than the wavelength, and a value for a range is a mean over photon energy.", "r²SCAN puts the filled d bands of Cu too high, so any transitions from them begin too low, in a true metal by some tenths of an eV.", "The lowest plasmon is taken as the first energy at which ε₁ rises through zero with an ε₂ under 2, or under 5 if that zero is sharp. The strongest peak of energy loss can lie far higher. Over 8 eV ε₁ often grazes zero, so the plasmon can be many eV wide, and another zero could have counted. Its energy hasn't been tested against measurement."], "values": {"unscreened_plasma_energy_of_free_electrons_eV": 4.0, "least_unscreened_plasma_energy_over_polarisations_eV": 2.62, "polarisation_of_plasmon_and_onset": "in the direction in which the crystal conducts best", "lowest_plasmon_eV": 10.44, "interband_onset_eV": null, "reflectance_percent": {"450 nm": 55, "550 nm": 61, "633 nm": 60, "650 nm": 61}, "permittivity_at_633_nm": {"ε1": -7.1, "ε2": 12}, "interband_ε2": {"0.5 eV": 74, "0.75 eV": 40, "1 eV": 26, "1.25 eV": 24, "1.5 eV": 17, "2 eV": 12, "3 eV": 5.4, "5 eV": 4.0}, "plasmonic_quality_−ε1/ε2_at_633_nm": 0.57, "colour_CIELAB": {"L*": 82, "a*": -2, "b*": 5, "C*": 6}, "sunlight_absorbed_by_an_opaque_piece_percent": 35, "daylight_through_a_10_nm_film_percent": 37, "width_of_hyperbolic_range_eV": 0.0, "absorption_of_a_small_sphere_in_water_um2_per_um3": {"400 to 700 nm": 32, "700 to 1350 nm": 5.8}, "mean_interband_ε2_from_800_to_2500_nm": 33}, "structure": {"cell": {"a": 18.318, "b": 4.394, "c": 5.676, "beta": 100.16}, "sites": [["Sr", "2a", 0, 0, 0], ["Sr", "4i", 0.1563, 0, 0.5709], ["Cu", "4i", 0.2267, 0, 0.0856], ["In", "2d", 0, 0.5, 0.5], ["In", "4i", 0.3533, 0, 0.9217]], "relaxed_in": "r²SCAN", "starting_structure": "a calculated one from the Alexandria database"}, "ground_state": {"method": "r²SCAN", "program": "dft", "energy_above_hull_meV_per_atom": 49, "magnetic_order": "none"}, "notes_on_the_results": {"notes": ["The free electrons' plasma energy is 4.00 eV (4.9 along b, 4.1 at 9° from a and 2.6 nearly perpendicular to the ab plane). The plasmon is given for light polarised in the direction in which the crystal conducts best. That polarisation's ε₁ first rises through zero at 3.61 eV, but with an ε₂ of 5.6 that is too damped to count as a plasmon. The lowest zero that is sharp, or has little loss, is the plasmon at 10.44 eV.", "Up to 8 eV, the mean ε₂ of the transitions between bands has a local peak of 6.0 at 3.8 eV. For light polarised in the direction in which the crystal conducts best, the ε₂ of the transitions between bands is already over 1 at 0.3 eV, the lowest energy that is looked at, so no onset is given. A clear window, in which it stays under 1 just above the plasmon, is looked for only where the plasmon lies under 5 eV.", "At 633 nm, depending on the polarisation, the reflectance runs from 55 to 64%, a contrast of 9 points.", "The absorption of a small sphere of it in water has no strong, clear peak between 0.5 and 5 eV, but rises to 117 μm² per μm³ by 5 eV. The sphere's plasmon needs ε₁ near −3.5 and a small ε₂.", "From 0.59 eV to 1.19 eV, ε₁ is negative for one polarisation and positive for another, and that is the widest of several such stretches. But to count as hyperbolic it has to be larger in size than ε₂ in both, and no such range is 0.05 eV wide. Within that stretch it comes nearest at 0.80 eV, where ε is −55 + 35i along b and 6.7 + 40i nearly perpendicular to the ab plane."]}, "run_times": {"this_property": ["r²SCAN single point with independent-particle optics (8 atoms, 280 k-points, 140-point k-mesh for the optics, 132 bands, k·p interpolation between the k-points): 2.2 min on 4 vCPUs (AMD EPYC)."]}}